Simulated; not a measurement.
{"formula": "BaTe", "space_group": "Fm-3m", "property": "point defect", "of": {"defect": "I on Te's site"}, "method": {"name": "HSE06 supercell at one k-point, with the atoms held where r²SCAN+rVV10 left them after a search in PBEsol, and corrected for its size", "program": "VASP 6.6.1, with our DFT code for the band gap and the permittivities, and pydefect 0.10.1 for the correction", "known_error": "Twenty donors' levels were 0.13 eV from measured ones on average, but the eight deeper than 0.1 eV were 0.3 off and the worst 1.2."}, "notes": ["Charges from +1 to −1 were calculated, in a supercell of 54 atoms whose images lie 14.9 Å apart. There, at one mean-value k-point, away from Γ, VASP relaxed nine defect structures with PBEsol, and then, with r²SCAN+rVV10, the best at each charge that the defect held. A relaxation stops, often at its first step in the second functional, once it is predicted to gain under 4 meV more in the first or 8 meV in the second, and that gain is counted. One that runs out of steps may have up to 50 meV left. The size correction (after Kumagai and Oba) uses a static permittivity of 11.1.", "Only the nearest neighbours are listed, so longer bonds may be left out.", "A shallow level's depth isn't the hybrid's own, since the model takes its mass and permittivity from the study in r²SCAN.", "The remaining notes are on the crystal's structure and ground state.", "The gap in r²SCAN+rVV10 is typically 20 to 30% too narrow, by our tests.", "With spin–orbit coupling a gap in r²SCAN+rVV10 is usually too narrow, so it needn't be nearer the real one than the gap without."], "caution": "Some of these results are doubtful; see the notes after them.", "values": {"host_band_gap_eV": 2.3, "stable_charges": [1, 0], "transition_levels": [{"charges": "+1/0", "above_valence_band_eV": 2.26, "below_conduction_band_eV": 0.04, "kind": "shallow donor"}]}, "structure": {"cell": {"a": 7.016}, "sites": [["Ba", "4a", 0, 0, 0], ["Te", "4b", 0.5, 0.5, 0.5]], "relaxed_in": "r²SCAN+rVV10", "starting_structure": "a measured one from the Crystallography Open Database"}, "ground_state": {"method": "r²SCAN+rVV10", "program": "our DFT code", "energy_above_hull_meV_per_atom": 0, "magnetic_order": "none"}, "notes_on_the_results": {"notes": ["VASP then ran HSE06 on two of the defect's structures and on the perfect cell, with the atoms held. Those are the states that were stable in r²SCAN or might become so, and the hybrid hasn't tested any other charge. The valence-band top is the perfect cell's highest level, moved by r²SCAN's step from its k-point to the true top, and the gap of 2.3 eV is HSE06's by our DFT code. These values leave out spin–orbit coupling, which narrows the ground state's gap by 0.26 eV.", "As the Fermi level rises through the gap, the defect's charge goes from +1 to 0. (+1/0) is shallow: no deeper state of its electron was found, and a hydrogen-like model with a calculated band mass of 0.36 free-electron masses binds it by roughly 0.04 eV. No negative state was found to be stable in the gap.", "Counting from the valence-band top, the study from r²SCAN+rVV10's energies, in the same gap, has (+1/0) shallow, about 0.04 eV from the conduction-band bottom by a hydrogen-like model.", "At a charge of +1, it has 6 Ba at 3.63 Å, where Te had 6 Ba at 3.51 Å.", "In HSE06 some of the charge is in a band at a charge of 0, so that state is left out.", "At a charge of −1 the extra electrons spread widely from each of the search's usual starting structures that settled in PBEsol, whose conduction band lies too low. So three distorted starting structures were relaxed again at a k-point where that band lies 0.22 eV higher. None gave a settled structure with those electrons localised in the gap. A DX centre isn't ruled out.", "These further numbers aren't settled. A state at a charge of 0 isn't counted, since some of the charge is in a band. If it is counted, then by HSE06's own states, at +1 and 0, (+1/0) lies 0.08 eV inside the conduction band. The energy of so spread an electron depends on the cell. At its one k-point, the perfect crystal's lowest empty level lies 0.29 eV above the conduction-band bottom, and the electron gains up to 0.06 eV by exchange with itself."]}, "run_times": {"this_property": ["Our DFT code, r²SCAN single point, 2 runs (2 atoms): 5 s (5×5×5 k-mesh) and 5 s (432 k-points) on 4 vCPUs (AMD EPYC).", "Our DFT code, r²SCAN single point with band energies, 4 runs (2 atoms): from 3 s (5×5×5 k-mesh, bands at 12 k-points) to 5 s (6×6×6 k-mesh, bands at 4 k-points) on 4 vCPUs, summing to 16 s.", "Our DFT code, HSE06 single point with band energies (2 atoms, 5×5×5 k-mesh, bands at 1 k-point): 9 s on 16 vCPUs (AMD EPYC).", "Our DFT code, r²SCAN DFPT Γ-point phonons, permittivity and Born charges with their ground state (2 atoms, 6×6×6 k-mesh, further k-points of its own for the field's response): 11 s on 4 vCPUs (Intel Xeon 6975P-C).", "pydefect, finite-size charge corrections, 9 runs: 2 to 4 s each on 4 vCPUs, summing to 25 s.", "Its runs, timed or not, include those on the perfect crystal, and the semilocal search for the defect's structures."]}}